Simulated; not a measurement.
{"formula": "KCrSnO4", "space_group": "Pm", "property": "band gap", "method": {"name": "HSE06, without phonons or spin–orbit coupling, but for the values that name the coupling", "program": "dft", "known_error": "In our tests on 44 magnetic insulators of 3d metals, HSE06 missed the measured gap, mostly an edge of absorption, by 0.7 eV on average, and was usually too wide."}, "notes": ["Whether the gap is direct is judged in the zone of the magnetic cell, which is twice as large as the crystal's primitive cell and folds its bands.", "Excitations within a partly filled d shell can absorb light far below this gap.", "That is with the moments along c, and is only an estimate, since a magnet's band edges may be other states in the two methods.", "The remaining notes are on the crystal's structure and ground state.", "r²SCAN+U can choose the wrong magnetic order, or give one to a crystal that really has none."], "values": {"band_gap_eV": 4.23, "gap_type": "indirect", "least_direct_gap_eV": 4.39, "band_gap_with_spin_orbit_eV": 4.23, "sizes_of_the_largest_moments_within_atomic_spheres_μB": {"Cr": 2.5}}, "structure": {"cell": {"a": 5.266, "b": 3.113, "c": 6.531, "beta": 104.96}, "sites": [["K", "1a", 0, 0, 0], ["Cr", "1a", 0.15, 0, 0.5098], ["Sn", "1b", 0.6435, 0.5, 0.4911], ["O", "1a", 0.5334, 0, 0.6635], ["O", "1a", 0.7725, 0, 0.3323], ["O", "1b", 0.035, 0.5, 0.6645], ["O", "1b", 0.2488, 0.5, 0.3427]], "relaxed_in": "r²SCAN+U (U = 1 eV on Cr)", "starting_structure": "a calculated one, made by putting other elements into a structure from the Materials Project or the Crystallography Open Database and relaxing it with the learned potential PET-OMat"}, "ground_state": {"method": "r²SCAN+U", "program": "dft", "energy_above_hull_meV_per_atom": 19, "band_gap_eV": 3.03, "band_gap_with_spin_orbit_eV": 3.03, "magnetic_order": "antiferromagnetic"}, "notes_on_the_results": {"notes": ["Spin–orbit coupling doesn't change the gap in r²SCAN+U on this structure, and so is taken not to change HSE06's."]}, "run_times": {"this_property": ["HSE06 single point with band energies (14 atoms, 30 k-points, bands at 8 k-points, spin-polarised): 44 s on 16 vCPUs (Intel Xeon)."]}}